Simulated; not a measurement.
{"formula": "DyMoB4", "space_group": "Pbam", "property": "refractive index and optical absorption", "method": {"name": "r²SCAN by independent particles, moved to HSE06's gap, without excitons, local fields, phonons or spin–orbit coupling", "program": "our DFT code"}, "notes": ["The 4f electrons of Dy are held in the core, so every transition from or to them is missing, and the real crystal can absorb light below these onsets.", "The onsets share the error of HSE06's gap. In our tests on six semiconductors with 4f electrons in the core, HSE06's gap was narrower than the measured one, mostly an edge of absorption, by 0.35 eV on average and by up to 0.6.", "Coordinates of k are in the reciprocal axes of the conventional cell.", "The remaining notes are on the crystal's structure and ground state.", "Dy is calculated as trivalent, with its 4f electrons held in the core, so their moment and levels are left out. Its PAW file is pslibrary's, regenerated with an added f projector that was set by agreement with VASP.", "In an intermetallic compound, boride, carbide or silicide of a transition metal, the gap in r²SCAN can be too wide as well as too narrow."], "structure": {"cell": {"a": 6.015, "b": 11.622, "c": 3.62}, "sites": [["Dy", "4g", 0.1272, 0.1495, 0], ["Mo", "4g", 0.1287, 0.4169, 0], ["B", "4h", 0.0241, 0.6934, 0.5], ["B", "4h", 0.1139, 0.5474, 0.5], ["B", "4h", 0.1337, 0.9681, 0.5], ["B", "4h", 0.2139, 0.814, 0.5]], "relaxed_in": "r²SCAN", "starting_structure": "a calculated one from the Materials Project"}, "values": {"refractive_index_at_long_wavelengths": 5.39, "electronic_permittivity": 29.1, "refractive_index_at_589_nm": 3.87, "refractive_index_at_589_nm_by_polarisation": {"along a": 3.74, "along b": 4.02, "along c": 3.83}, "birefringence_at_long_wavelengths": 0.515, "birefringence_at_589_nm": 0.281, "abbe_number": null, "onset_of_direct_absorption_at_1_per_μm_eV": 0.63, "onset_above_band_gap_eV": 0.14, "onset_of_direct_absorption_at_10_per_μm_eV": 0.97, "direct_absorption_at_589_nm_per_μm": 53, "efficiency_of_an_ideal_solar_cell_0.5_μm_thick_by_direct_absorption_percent": 12.8}, "ground_state": {"method": "r²SCAN", "program": "our DFT code", "energy_above_hull_meV_per_atom": 0, "magnetic_order_without_4f_moments": "none"}, "notes_on_the_results": {"notes": ["Every transition is moved up by 0.17 eV, which makes the least direct gap 0.60 eV, as in HSE06. The band gap in HSE06 is 0.48 eV, and without phonons nothing is absorbed between the two.", "The transition across r²SCAN's least direct gap, at a point near k = (0.3, 0, 0), is weak: its Kane energy 2|p|²/m is 0.80 eV, as a mean over polarisations (2.4 along a, 0.00 along b and 0.00 along c). The first transition at that point whose mean Kane energy is 1 eV or more lies 0.66 eV higher.", "Some polarisation reaches 1 per μm at 0.60 eV, and at 0.79 eV all of them do, a spread of 0.19 eV. By axis, it is first reached at 0.60 eV along a, 0.69 eV along b and 0.79 eV along c.", "Up to 8 eV, the mean ε₂, smoothed, has peaks of 29 at 1.2 eV and 27 at 1.8 eV.", "Light of 589 nm lies above the direct gap, so the index there is the real part of a complex one, which we haven't tested and which can change fast with the wavelength. The mean index doesn't rise from 656 nm to 486, where it is 4.50 and 3.61, so it has no Abbe number.", "Sunlight (AM1.5G) offers 66.8 mA/cm² above the band gap of 0.48 eV, of which a film 500 nm thick on a mirror, with no reflection at its front, absorbs 61.3 by direct transitions. With only the radiative loss of a perfect absorber with that gap, a film's efficiency would be 12.8%."], "on_the_method": {"known_error": "We have no test with 4f electrons held in the core, and in our tests on 54 other crystals with direct gaps over 1.2 eV, it missed the refractive index measured below the gap by 3% on average."}}, "run_times": {"this_property": ["Our DFT code, HSE06 single point with band energies, 3 runs (24 atoms, 64 k-points): from 4.2 min (bands at 6 k-points) to 7.2 min (bands at 8 k-points) on 16 vCPUs (AMD EPYC), summing to 17 min.", "Our DFT code, r²SCAN single point with independent-particle optics, 2 runs (24 atoms, 150 k-points): 38 s (1 k-point for the optics, 68 empty bands) and 15 min (101 empty bands) on 4 vCPUs (AMD EPYC).", "Together these used 5.6 vCPU-hours."]}}